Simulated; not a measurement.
{"formula": "CsZn2HP2O8", "space_group": "Cmce", "property": "spin–orbit splittings at the band edges", "method": {"name": "r²SCAN with spin–orbit coupling", "program": "dft", "known_error": "In our tests on 11 semiconductors with no atom heavier than tellurium, r²SCAN's split-off energies were typically 5% under the measured ones (in Carrier and Wei, arXiv:cond-mat/0403409), while its gaps are usually too narrow, and its spin splittings have had only one test against measurement (Sakano et al., arXiv:1205.3005)."}, "notes": ["The bands, and so the gap, were made self-consistent with spin–orbit coupling, with no atom moved.", "The crystal has an inversion, which with time reversal keeps every level twofold, so no band's spins are split.", "The remaining notes are on the crystal's structure and ground state.", "The gap in r²SCAN is typically 20 to 30% too narrow, by our tests."], "values": {"r²SCAN_gap_without_the_coupling_eV": 4.71, "r²SCAN_gap_with_the_coupling_eV": 4.71, "valence_top_at": "Γ", "conduction_bottom_at": "Γ", "valence_spin_splitting_meV": 0, "valence_spin_splitting_coefficient_α_eV_Å": 0, "conduction_spin_splitting_meV": 0, "conduction_spin_splitting_coefficient_α_eV_Å": 0}, "structure": {"cell": {"a": 6.572, "b": 15.94, "c": 7.806}, "sites": [["Cs", "4a", 0, 0, 0], ["Zn", "8e", 0.25, 0.2325, 0.25], ["H", "4b", 0.5, 0, 0], ["P", "8f", 0, 0.1426, 0.5416], ["O", "8f", 0, 0.0522, 0.611], ["O", "8f", 0, 0.203, 0.7016], ["O", "16g", 0.1946, 0.1585, 0.4397]], "relaxed_in": "r²SCAN", "starting_structure": "a calculated one from the Materials Project"}, "ground_state": {"method": "r²SCAN", "program": "dft", "energy_above_hull_meV_per_atom": 0, "magnetic_order": "none"}, "notes_on_the_results": {"notes": ["Without the coupling, neither edge is a threefold level that lies clear of the other bands, so no split-off energy is given."]}, "run_times": {"this_property": ["r²SCAN+SOC single point with band energies (28 atoms, 24 k-points, with a search for the band edges over many further k-points): 33 s on 16 vCPUs (AMD EPYC)."]}}